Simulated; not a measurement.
{"formula": "Sc3Cu4Ge2", "space_group": "P-62m", "property": "plasma frequency and Fermi velocity", "method": {"name": "r²SCAN", "program": "The DFT code and BoltzTraP2 26.3.1", "known_error": "In our tests on 28 metals, its plasma frequencies missed the measured ones by 13% in the median and were mostly too high, most of all in the magnets Fe and FeSn, at 1.7 and 2.6 times the measured."}, "notes": ["BoltzTraP2 interpolated the bands from 288 irreducible k-points. The sums over the Fermi surface are at 300 K, without spin–orbit coupling. The plasma frequency is Drude's, unscreened. All electrons are taken to have one mean free path λ, which isn't calculated. Correlations that make electrons heavier are left out."], "values": {"plasma_frequency_eV": 3.98, "rms_fermi_velocity_1e5_m_per_s": 4.62, "resistivity_times_mean_free_path_1e-16_ohm_m2": 14.8, "lowest_plasma_frequency_eV": 3.49, "highest_plasma_frequency_eV": 4.8, "resistivity_times_mean_free_path_along_best_axis_1e-16_ohm_m2": 9.59, "resistivity_times_mean_free_path_along_worst_axis_1e-16_ohm_m2": 20.3}, "structure": {"cell": {"a": 6.479, "c": 3.916}, "sites": [["Sc", "3f", 0.4098, 0, 0], ["Cu", "1a", 0, 0, 0], ["Cu", "3g", 0.7619, 0, 0.5], ["Ge", "2d", "1/3", "2/3", 0.5]], "relaxed_in": "r²SCAN", "starting_structure": "a calculated one from the Alexandria database"}, "ground_state": {"method": "r²SCAN", "program": "dft", "energy_above_hull_meV_per_atom": 4, "magnetic_order": "none"}, "notes_on_the_results": {"notes": ["The plasma frequency is 3.49 eV in the ab plane and 4.80 along c, with a root mean square of 3.98. On their own k-mesh, these sums have 0.45 states per eV and atom at the Fermi level.", "The resistivity times λ is 20.3 × 10⁻¹⁶ Ω m² in the ab plane and 9.59 along c, with a harmonic mean of 14.8."]}, "run_times": {"this_property": ["r²SCAN single point with band energies, 2 runs (9 atoms, 360 k-points): 17 s (bands at 56 k-points) and 23 s (bands at 126 k-points) on 4 vCPUs (AMD EPYC).", "r²SCAN single point with band energies, 3 runs (9 atoms, 360 k-points): from 17 s to 21 s (both of those: bands at 320 k-points) on 16 vCPUs (AMD EPYC), summing to 56 s.", "BoltzTraP2, band interpolation and Boltzmann transport, 3 runs (9 atoms, 4 bands): from 4 s (56 irreducible k-points) to 4 s (288 irreducible k-points) on 4 vCPUs (AMD EPYC), summing to 12 s.", "Together these used 18 vCPU-minutes."]}}